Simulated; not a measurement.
{"fragment": "Al(N(CH3)2)(CH3)2", "formula": "AlC4H12N", "face": "Mo(111)", "about": "Part of a network of reactions for the thermal atomic layer deposition of Mo on itself. The slab was cut from the crystal at rev-vdW-DF2's lattice (a = 3.149 Å), and is 9.7 Å thick, with its lowest 50% of atoms held. In rev-vdW-DF2 its surface energy is 8% above that of the lowest face that was tried, (110). In rev-vdW-DF2's tests of this slab with Cl, CO and an adatom, a finer k-mesh than the energies' moved an energy of adsorption by up to 0.03 eV (1.5%), a wider cell (where the site was the same) by 0.010 eV (0.6%), and more held layers by 0.06 eV (3.7%), where the percentages are of those energies' mean size.", "method": "Plane-wave PAW DFT. rev-vdW-DF2 made the structures and vibrations, from starts that learned potentials proposed, and r²SCAN+rVV10, optB88-vdW and RPBE are single points on those structures. optB88-vdW is close kin to rev-vdW-DF2, so their agreement shows little, and RPBE has no dispersion, so it binds large fragments too weakly. A star marks what is adsorbed. Each fragment is alone in its cell on a clean face, where a film that grows is crowded and rough. Energies are electronic, with no zero-point energy unless they say so. The slab is Mo84, with its lowest 42 atoms held, in a cell of 1.20 nm² by 27.5 Å, with a dipole correction. Its k-mesh is 2×2 shifted for structures and 3×3 shifted for energies, which are extrapolated from a Gaussian smearing of 0.2 eV. Each energy had a search for lower electronic states. rev-vdW-DF2's also tested for a magnet, and the other methods have spin only where it found one. Free molecules and solids were relaxed in rev-vdW-DF2 too, in cells and meshes of their own, and each method has one cutoff for them and the slab. Atoms count as bonded within 1.22 times the sum of their covalent radii plus 0.1 Å, and hollows of different stacking aren't told apart. Wavenumbers are with the slab held still, so by the reduced mass the stretch of a bond to one of its atoms is too low, by up to about half where that atom is much the lighter.", "search": "The learned potential PET-MAD relaxed 112 starts, which were made by docking it at random sites. It then tried 96 changes to the lowest. Another learned potential relaxed 144 more starts. DFT relaxed 2 of the proposed structures.", "known_errors": ["Against 9 binding energies of H, O and small molecules on Ru, Rh and Ir, derived from measurements, the mean absolute error was 0.33 eV (29% of the mean size) in rev-vdW-DF2, 0.49 (43%) in r²SCAN+rVV10, 0.33 (29%) in optB88-vdW and 0.29 (25%) in RPBE. In rev-vdW-DF2, all of them were too strong. RPBE's error is mostly that of NH₃ and two alkanes, which it binds too weakly or not at all. In rev-vdW-DF2, 7 differences between them of over 0.2 eV (0.61 on average) were 25% off, and 100% had the right sign. So rev-vdW-DF2 missed our pass mark (0.2 eV and 25%, with differences under 50% off and 85% right in sign). Trends between faces are barely tested. No measured case had a halogen, a precursor or a large ligand, or was on Mo or a compound.", "In all 26 whole reactions that were checked against tabulated enthalpies (of metal halides, carbonyls and RuO₄), all four methods put the way from the gaseous precursor to the film too far uphill, by a mean 1.6 to 1.9 eV a molecule (47% to 57% of the mean size). Their spread doesn't show this error, and how it's shared among the steps is unknown.", "A random 75 early fragments were searched again, about three times as hard and from another seed. In rev-vdW-DF2 that found a state over 0.1 eV lower (3% of a mean formation energy) in 6 of them, by at most 0.8 eV. The larger ones among them had had about 50 to 65 starts on PET-MAD, where later ones have 112."], "first_starts_that_became_something_else_on_PET-MAD": {"Al(N(CH3)2)(CH3)* + CH3*": 5, "Al(CH3)* + N(CH3)2* + CH3*": 1}, "adsorption_energy_eV": {"reaction": "Al(N(CH3)2)(CH3)2(g) → Al(N(CH3)2)(CH3)2*", "rev-vdW-DF2": -3.56, "r²SCAN+rVV10": -4.09, "optB88-vdW": -3.44, "RPBE": -2.01, "range": "2.08 eV, 64% of their mean size (0.65 eV without RPBE)", "signs": "agree"}, "formation_energy_eV": {"reaction": "Al(solid) + 4 CH4(g) + NH3(g) → Al(N(CH3)2)(CH3)2* + 3.5 H2(g)", "rev-vdW-DF2": -0.72, "r²SCAN+rVV10": -0.88, "optB88-vdW": -0.83, "RPBE": 1.38, "range": "2.26 eV, 237% of their mean size (0.16 eV without RPBE)", "signs": "differ, but only by RPBE's"}, "desorption": {"about": "Whole, by detailed balance with an ideal gas, assuming that every collision sticks with no barrier, on 15 sites a nm². It may react sooner. The adsorbate's atoms vibrate harmonically on a rigid slab, with imaginary modes and those under 50 cm⁻¹ raised to that, which understates the entropy of what is loosely bound.", "°C": [200, 300, 400], "rev-vdW-DF2_zero_point_change_on_adsorbing_eV": -0.01, "free_energy_of_adsorption_at_10_Pa_eV": {"rev-vdW-DF2": [-2.06, -1.75, -1.44], "r²SCAN+rVV10": [-2.59, -2.28, -1.97], "optB88-vdW": [-1.94, -1.63, -1.32], "RPBE": [-0.51, -0.2, 0.11]}, "log10_rate_constant_per_s": {"rev-vdW-DF2": [-18.0, -11.5, -6.9], "r²SCAN+rVV10": [-23.7, -16.2, -10.9], "optB88-vdW": [-16.7, -10.4, -6.0], "RPBE": [-1.5, 2.1, 4.7], "range": [22.2, 18.3, 15.6], "range_without_RPBE": [7.0, 5.8, 4.9]}}, "in_rev-vdW-DF2": {"bonded": "Al to 7 Mo; C to 1 Mo (×2); N to 1 Mo", "bonds_to_the_slab_Å": {"Al1–Mo(s)": [2.72, 2.75, 2.75, 2.88, 3.14, 3.21, 3.22], "C2–Mo(s)": [2.26], "C6–Mo(s)": [2.26], "N14–Mo(s)": [2.23]}, "own_bonds_Å": {"Al1–C2": 2.23, "Al1–C6": 2.23, "Al1–N14": 1.96, "C10–N14": 1.48, "N14–C15": 1.48}, "bader_charge_e": -0.25, "bader_charges_e": {"Al1": 1.78, "C2": -0.68, "C6": -0.69, "C10": 0.3, "N14": -1.33, "C15": 0.3}, "work_function_eV": {"clean": 4.27, "with_it": 3.59}, "d_band_centre_of_the_bonded_atoms_when_clean_eV": -0.17, "largest_move_of_a_slab_atom_Å": 0.12, "wavenumbers_cm-1": "63 89 108 155 164 174 188 204 207 222 241 264 269 281 302 350 376 382 416 493 494 562 573 592 893 1018 1076 1097 1130 1142 1159 1201 1359 1365 1374 1378 1383 1400 1416 1432 1436 1453 2841 2842 2868 2871 2908 2913 2925 2930 2965 2968 2972 2977", "poses_and_their_eV_above_it_on_the_structures_mesh": [["Al to 7 Mo; C to 1 Mo (×2); N to 1 Mo", 0.0], ["Al to 4 Mo; C to 1 Mo (×2); N to 1 Mo", 0.73]], "structure_Å": "Al1 0.00 0.00 1.19; C2 -1.30 -1.43 2.29; H3 -0.89 -0.94 3.19; H4 -2.40 -1.29 2.35; H5 -1.07 -2.51 2.43; C6 -0.68 1.81 2.29; H7 -1.75 2.11 2.33; H8 -0.04 2.70 2.45; H9 -0.52 1.18 3.19; C10 2.33 0.78 2.87; H11 3.41 0.60 2.99; H12 2.20 1.73 2.34; H13 1.88 0.86 3.88; N14 1.69 -0.32 2.12; C15 1.88 -1.58 2.87; H16 1.39 -2.41 2.34; H17 2.95 -1.83 2.98; H18 1.44 -1.49 3.89; Mo(s) 0.07 -0.01 -1.53; Mo(s) 1.74 1.92 -0.72; Mo(s) -2.45 0.48 -0.71; Mo(s) 0.90 -2.42 -0.71; Mo(s) -1.62 -1.94 0.12; Mo(s) -0.80 2.40 0.11; Mo(s) 2.62 -0.49 0.09"}, "run_times": ["a search for a fragment's poses with the learned potential PET-MAD (102 atoms): 644 s on 16 vCPUs (AMD EPYC).", "relaxations with a learned potential, and not DFT (102 atoms): 34 s on one shared H100.", "rev-vdW-DF2 relaxation of a slab, 3 runs (84 to 102 atoms): 71 to 148 s each on 16 vCPUs (AMD EPYC, Intel Xeon).", "rev-vdW-DF2 single point on a slab, with a search for lower electronic states, 3 runs (84 to 102 atoms): 73 to 718 s each on 16 vCPUs (AMD EPYC, Intel Xeon).", "r²SCAN+rVV10 single point on a slab, with a search for lower electronic states, 2 runs (84 to 102 atoms): 220 to 281 s each on 16 vCPUs (AMD EPYC).", "optB88-vdW single point on a slab, with a search for lower electronic states, 2 runs (84 to 102 atoms): 70 to 314 s each on 16 vCPUs (AMD EPYC, Intel Xeon).", "RPBE single point on a slab, with a search for lower electronic states, 2 runs (84 to 102 atoms): 74 to 80 s each on 16 vCPUs (AMD EPYC).", "rev-vdW-DF2 force constants of an adsorbate by finite differences in the DFT code, 3 runs (102 atoms): 866 to 1,376 s each on 16 vCPUs (AMD EPYC, Intel Xeon)."]}